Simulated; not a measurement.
{"material": "amorphous Al₄₄Hf₂₅Y₁₇Ti₁₄ oxide", "family": "amorphous high-κ oxides", "design": {"base": "Al", "second": "Hf", "second_percent": 25, "third": "Ti", "third_percent": 14, "fourth": "Y", "fourth_percent": 17, "nitrogen": 0}, "nominal_atomic_percent": {"Al": 16.33, "Hf": 9.28, "O": 62.89, "Ti": 5.19, "Y": 6.31}, "method": "One cell of this glass, which learned potentials quenched from the melt and DFT then relaxed. One cell's values scatter about the glass's. Springs kept the hot anions from pairing. So fast a quench leaves more disorder than a real glass has, and the composition may really crystallise or unmix. VASP then calculated the cells in r²SCAN+rVV10 at one k-point, without spin. A cell counts as relaxed if no force is over 0.15 eV/Å. A learned potential proposes how the ions follow a strain or a field, and directions in which it slides are pinned. That can leave one cell's modulus a fifth too high. The moduli are Voigt's averages, an upper bound. Neighbours are counted within 1.32 times the cation's usual distance to its three nearest anions, and their means are over the cations. The mean bond length averages each kind of bond's median. The formation energy is from the elements' crystals and molecules, whose runs had their own cutoff and k-meshes, with no correction. The electrons' responses are plain r²SCAN's. The spectrum is of independent electrons on a finer mesh, with the empty bands raised by HSE06's shift. Tauc's line is fitted where α is 30,000 to 200,000 per cm, and no gap is given where it ends well below the cells' lowest transitions. The index is at 633 nm, from ε∞ in a finite field, with that spectrum's dispersion.", "check_against_measurements": {"summary": "Against measurements on dense films and bulk glasses of oxides and oxynitrides, this method's mean error, and its root-mean-square error in a change, were: density 1% low and 5% (45 cases); Young's modulus 18% low and 21% (29 cases); index 1% high and 3% (34 cases); dielectric constant κ 3% low and 37% (76 cases); Tauc gap 13% low and 23% (31 cases, and 1 with no value). Over amorphous materials of all sorts, they were 1% high and 2% for 50 bond lengths, and 1% high and 13% for 53 coordination numbers. No formation energy or thermal conductivity was compared.", "properties": {"density": {"bar": "met", "least_change_taken_as_resolved": "12%"}, "Young's modulus": {"bar": "missed, with an error in a change of 21% (23% among films), against a bar of 11% and 64% for predicting no change", "least_change_taken_as_resolved": "26%"}, "refractive index": {"bar": "missed, with an error in a change of 4.1% among films, against a bar of 3.5% and 19% for predicting no change", "least_change_taken_as_resolved": "7%"}, "dielectric constant κ": {"bar": "missed, with an error in a change of 37% (45% among films), against a bar of 15% and 90% for predicting no change", "least_change_taken_as_resolved": "57%"}, "Tauc gap": {"bar": "missed, with an error in a change of 23%, against a bar of 9% and 39% for predicting no change", "least_change_taken_as_resolved": "26%"}, "mean bond length": {"bar": "missed, with an error in a change of 2.7% among films, against a bar of 2% and 22% for predicting no change", "least_change_taken_as_resolved": "4%"}, "mean coordination number": {"bar": "missed, with an error in a change of 13% (15% among films), against a bar of 10% and 69% for predicting no change", "least_change_taken_as_resolved": "17%"}}}, "atoms_in_the_cell": {"Al": 16, "Hf": 9, "O": 61, "Ti": 5, "Y": 6}, "density_g_per_cm3": 5.438, "youngs_modulus_gpa": 128.046, "mean_coordination": 5.528, "mean_bond_length_angstrom": 2.017, "formation_energy_ev_per_atom": -3.465, "static_dielectric_constant": 15.226, "refractive_index": 1.949, "tauc_gap_ev": 4.363, "bulk_modulus_gpa": 109.187, "shear_modulus_gpa": 49.077, "electronic_dielectric_constant": 3.688, "hse06_gap_between_levels_at_gamma_ev": 4.346, "failures": [], "structure_from_the_learned_potential": {"cubic_cell_side_angstrom": 10.502, "positions_angstrom": {"Al": [[3.046, 0.055, 9.545], [7.023, 6.567, 5.34], [3.563, 3.495, 2.935], [10.058, 3.384, 2.353], [8.305, 8.861, 10.073], [4.494, 4.827, 5.176], [2.108, 2.156, 1.077], [9.443, 7.497, 7.116], [8.531, 1.694, 6.242], [6.342, 0.112, 1.716], [7.747, 2.149, 2.71], [8.353, 4.405, 4.321], [9.223, 9.667, 4.888], [6.524, 7.286, 8.122], [9.851, 4.564, 7.842], [1.048, 0.49, 7.19]], "Hf": [[2.777, 3.131, 8.218], [6.645, 3.788, 7.475], [6.055, 10.395, 7.685], [1.891, 6.07, 6.84], [0.891, 8.498, 9.624], [4.466, 6.097, 1.789], [0.862, 4.935, 10.415], [7.561, 7.753, 2.724], [1.314, 8.64, 4.609]], "O": [[8.178, 3.885, 2.408], [2.612, 4.743, 5.132], [10.122, 8.512, 5.882], [3.459, 5.087, 7.569], [9.431, 1.721, 2.456], [6.417, 6.431, 1.808], [4.096, 6.76, 10.35], [0.527, 2.995, 0.712], [2.068, 1.939, 6.798], [4.127, 7.913, 2.552], [8.022, 0.085, 5.656], [9.882, 1.031, 7.354], [0.143, 5.09, 1.928], [6.501, 0.948, 3.298], [2.688, 5.183, 2.401], [9.595, 8.15, 8.722], [2.625, 1.764, 9.835], [10.144, 4.003, 4.157], [5.332, 4.613, 0.363], [5.24, 6.356, 5.537], [7.547, 10.206, 9.06], [1.698, 7.169, 8.411], [0.705, 6.622, 3.977], [4.85, 4.63, 3.43], [6.615, 8.208, 4.426], [8.815, 3.283, 7.329], [1.242, 8.564, 2.449], [5.278, 3.376, 5.913], [4.677, 0.376, 8.978], [1.754, 2.991, 3.12], [5.459, 8.509, 7.415], [4.645, 10.474, 1.376], [3.745, 2.71, 1.424], [1.588, 10.159, 8.622], [9.267, 8.752, 3.341], [9.518, 5.038, 9.532], [1.905, 0.626, 1.939], [8.147, 6.173, 3.976], [2.753, 4.421, 9.992], [6.987, 1.713, 7.296], [7.253, 7.471, 9.688], [7.375, 9.28, 1.304], [7.804, 2.592, 4.682], [3.054, 9.726, 3.892], [1.876, 10.014, 6.026], [8.989, 7.091, 1.292], [6.051, 5.598, 8.38], [10.255, 5.938, 6.819], [5.121, 0.282, 5.826], [2.62, 7.481, 5.646], [4.784, 3.223, 8.523], [7.458, 4.874, 5.899], [0.997, 6.91, 0.47], [4.139, 2.116, 4.031], [1.018, 4.188, 8.21], [7.736, 7.308, 6.832], [0.177, 0.072, 4.316], [7.282, 3.329, 9.477], [2.623, 9.251, 0.158], [9.848, 9.752, 0.054], [7.106, 1.551, 0.98]], "Ti": [[3.225, 9.457, 1.97], [1.34, 4.888, 3.74], [5.689, 1.733, 4.894], [4.355, 5.328, 9.392], [0.092, 7.024, 2.134]], "Y": [[2.182, 1.184, 4.527], [10.345, 10.349, 2.076], [8.618, 1.612, 9.253], [7.536, 5.394, 0.188], [5.281, 2.378, 10.463], [4.583, 8.521, 5.188]]}}, "structure_relaxed_by_dft": {"cubic_cell_side_angstrom": 10.496, "positions_angstrom": {"Al": [[3.046, 0.054, 9.541], [7.009, 6.565, 5.341], [3.553, 3.513, 2.928], [10.082, 3.37, 2.359], [8.301, 8.861, 10.055], [4.499, 4.82, 5.171], [2.1, 2.153, 1.079], [9.44, 7.492, 7.114], [8.522, 1.698, 6.254], [6.347, 0.111, 1.704], [7.746, 2.153, 2.717], [8.338, 4.404, 4.32], [9.213, 9.674, 4.906], [6.522, 7.285, 8.129], [9.849, 4.557, 7.825], [1.05, 0.483, 7.18]], "Hf": [[2.791, 3.119, 8.211], [6.635, 3.788, 7.482], [6.05, 10.399, 7.673], [1.884, 6.052, 6.839], [0.896, 8.498, 9.618], [4.476, 6.093, 1.784], [0.853, 4.912, 10.388], [7.563, 7.755, 2.74], [1.309, 8.629, 4.603]], "O": [[8.181, 3.887, 2.409], [2.625, 4.722, 5.116], [10.12, 8.511, 5.888], [3.453, 5.072, 7.566], [9.431, 1.718, 2.471], [6.42, 6.434, 1.81], [4.084, 6.767, 10.346], [0.511, 2.973, 0.68], [2.059, 1.939, 6.787], [4.12, 7.913, 2.533], [8.004, 0.091, 5.675], [9.878, 1.023, 7.35], [0.172, 5.066, 1.918], [6.491, 0.951, 3.288], [2.704, 5.189, 2.424], [9.59, 8.134, 8.725], [2.616, 1.763, 9.83], [10.134, 4.009, 4.165], [5.313, 4.62, 0.366], [5.227, 6.353, 5.547], [7.537, 10.192, 9.051], [1.706, 7.204, 8.368], [0.699, 6.61, 3.961], [4.873, 4.618, 3.425], [6.593, 8.204, 4.428], [8.807, 3.28, 7.319], [1.238, 8.552, 2.439], [5.267, 3.363, 5.914], [4.667, 0.391, 8.962], [1.719, 2.997, 3.075], [5.459, 8.505, 7.424], [4.65, 10.479, 1.358], [3.736, 2.723, 1.42], [1.589, 10.155, 8.616], [9.252, 8.769, 3.364], [9.511, 5.042, 9.509], [1.906, 0.625, 1.949], [8.14, 6.174, 3.976], [2.75, 4.413, 9.977], [6.989, 1.716, 7.323], [7.253, 7.463, 9.694], [7.388, 9.275, 1.302], [7.79, 2.591, 4.679], [3.042, 9.71, 3.884], [1.903, 9.997, 6.026], [8.995, 7.071, 1.315], [6.045, 5.598, 8.375], [10.252, 5.937, 6.809], [5.11, 0.294, 5.818], [2.606, 7.457, 5.628], [4.794, 3.217, 8.515], [7.436, 4.866, 5.891], [0.997, 6.884, 0.442], [4.116, 2.129, 4.018], [1.027, 4.19, 8.191], [7.731, 7.295, 6.834], [0.182, 0.073, 4.328], [7.28, 3.333, 9.488], [2.617, 9.246, 0.16], [9.844, 9.753, 0.047], [7.122, 1.547, 0.975]], "Ti": [[3.231, 9.457, 1.964], [1.331, 4.88, 3.749], [5.668, 1.739, 4.875], [4.347, 5.337, 9.386], [0.115, 7.007, 2.115]], "Y": [[2.172, 1.176, 4.521], [10.335, 10.336, 2.081], [8.621, 1.607, 9.272], [7.535, 5.382, 0.202], [5.281, 2.378, 10.458], [4.559, 8.52, 5.212]]}}, "run_times": ["melt and quench on the learned potential PET-MAD-S 1.6 (with VASP's single points, to correct its pressure), 6 runs (97 atoms): 4,482 to 5,100 s each on 4 vCPUs (Intel Xeon).", "r²SCAN+rVV10 relaxation in VASP, 6 runs (97 atoms): 305 to 588 s each on 16 vCPUs (AMD EPYC, Intel Xeon).", "r²SCAN response to a field in VASP, 4 runs (97 atoms): 930 to 1,749 s each on 16 vCPUs (AMD EPYC, Intel Xeon).", "r²SCAN+rVV10 force constants in VASP, 4 runs (97 atoms): 442 to 838 s each on 16 vCPUs (AMD EPYC, Intel Xeon).", "r²SCAN+rVV10 elastic constants in VASP, 6 runs (97 atoms): 875 to 2,171 s each on 16 vCPUs (AMD EPYC, Intel Xeon).", "HSE06 levels in VASP, 4 runs (97 atoms): 175 to 341 s each on 16 vCPUs (AMD EPYC, Intel Xeon).", "r²SCAN optical spectrum in VASP, 4 runs (97 atoms): 626 to 1,189 s each on 16 vCPUs (AMD EPYC)."]}